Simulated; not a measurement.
{"formula": "CaScSb", "space_group": "P4/nmm", "property": "electric field gradients and quadrupole couplings", "method": {"name": "r²SCAN+rVV10", "program": "dft", "known_error": "In our tests on 74 crystals, none a known magnet or with a U, 83 quadrupole couplings lay typically 10% from the measured ones, but small ones can be far off, and in four salts with nearly degenerate d orbitals Fe's Mössbauer splittings were mostly 1.6 to 3 times too large."}, "notes": ["The gradients are for atoms at rest. Vzz is the tensor's principal value of largest size. A coupling is the size of eQVzz/h, for the isotope's tabulated quadrupole moment Q (Stone, IAEA, INDC(NDS)-0833, 2021).", "Spin–orbit coupling is left out, which can move the gradients at and beside Sb. In our tests it moved some heavy elements' by next to nothing, and Bi's in Bi₂Se₃ by over half.", "The gradients are those of the magnetic state, whose order, uneven filling of the orbitals or slight distortion can give a site a gradient or an asymmetry that the structure's symmetry forbids. Where it makes a site's atoms differ, the largest is given. An NQR line leaves out the hyperfine field of that order, which would split it.", "The remaining notes are on the crystal's structure and ground state.", "r²SCAN+rVV10 can give a metal moments that are too large, or that the real one lacks, and can choose the wrong order."], "caution": "Some of these results are doubtful; see the notes after them.", "values": {"sites": {"Ca": {"Vzz_1e21_V_per_m2": -2.02, "asymmetry": 0.33, "isotope": "43Ca", "quadrupole_coupling_size_MHz": 1.99, "highest_NQR_line_MHz": 0.422}, "Sc": {"Vzz_1e21_V_per_m2": -1.52, "asymmetry": 0.87, "isotope": "45Sc", "quadrupole_coupling_size_MHz": 8.09, "highest_NQR_line_MHz": 1.59}, "Sb": {"Vzz_1e21_V_per_m2": 4.24, "asymmetry": 0.28, "Vzz_axis": "along c (towards a neighbouring Ca)", "isotope": "121Sb", "quadrupole_coupling_size_MHz": 55.7, "highest_NQR_line_MHz": 16.5}}}, "structure": {"origin_choice": 2, "cell": {"a": 4.453, "c": 8.175}, "sites": [["Ca", "2c", 0.25, 0.25, 0.3459], ["Sc", "2a", 0.75, 0.25, 0], ["Sb", "2c", 0.25, 0.25, 0.7456]], "relaxed_in": "r²SCAN+rVV10", "starting_structure": "a calculated one from the Alexandria database"}, "ground_state": {"method": "r²SCAN+rVV10", "program": "dft", "energy_above_hull_meV_per_atom": 36, "magnetic_order": "antiferromagnetic", "kind_of_order_is_decided_in_this_method": false}, "notes_on_the_results": {"notes": ["By Löwdin's projections, Sb's p orbital along the axis of Vzz holds 1.39 electrons, and the two across it 1.40 each on average. These counts move charge from anions to cations, so they compare only between sites with like neighbours, and to about 0.03 electron. In our tests an imbalance of under 0.2 electron followed the gradient poorly.", "At Ca and Sc, a coarser mesh of k-points may change the gradient by up to a quarter, or by 0.04 × 10²¹ V/m² where it is small.", "Where the asymmetry is near 1, Vzz's sign and axis say little.", "The remaining notes are on the crystal's structure and ground state.", "The crystal lies 36 meV per atom above another structure of this formula, one from Alexandria in space group I4/mmm.", "The magnetic order is undecided, since the lowest states are too close to rank with confidence.", "In its magnetic order, a distortion strains the crystal by up to 1.2%, which is averaged out in the structure that is given."]}, "run_times": {"this_property": ["r²SCAN+rVV10 single point with electric field gradients, 2 runs (12 atoms, spin-polarised): 54 s (256 k-points) and 88 s (576 k-points) on 16 vCPUs (Intel Xeon).", "r²SCAN+rVV10 single point (12 atoms, 256 k-points, spin-polarised): 57 s on 16 vCPUs (Intel Xeon).", "Together these used 53 vCPU-minutes."]}}